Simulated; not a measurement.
{"series": "The ions of HfCl₄₋ₙ(SMe)ₙ, in the gas", "what_changes": "the number of Cl ligands that SMe replaces, n", "about": "These values are gathered from the members' own records, and the series may have further members that aren't given here. A pair of members is compared in the methods that have both. The methods disagree on it if two put it in opposite orders, each by more than any stated margin, and it's otherwise too close to tell if one is within that margin. Signs are counted likewise. A percentage is null where the mean size is within the margin. Agreement between methods doesn't show that they're right.", "quantities": [{"quantity": "the vertical ionisation energy, in eV", "methods_and_checks": ["Single points in PySCF, in a triple-zeta basis with diffuse functions (quadruple zeta for CCSD(T)), on ωB97X-D3(BJ) structures, with a shared spin–orbit shift and, unless the value is vertical, zero-point energy. A member may never have been made. The check that follows covers only the members that are marked as within it. On 24 measured vertical ionisation energies of transition metals' compounds (d⁰ and d¹⁰ halides and oxides, metallocenes and two carbonyls), ωB97M-V is off by a mean of 0.22 eV (2.3%), which passes the limit of 5% that was set beforehand, as do its trends."], "members": [{"member": "HfCl4", "ωB97M-V": 11.99, "PBE0-D3(BJ)": 11.47, "r²SCAN-D4": 11.15, "B2GP-PLYP-D3(BJ)": 11.83, "CCSD(T)": 12.06}, {"member": "HfCl3(SMe)", "ωB97M-V": 9.78, "PBE0-D3(BJ)": 9.65, "r²SCAN-D4": 9.56, "B2GP-PLYP-D3(BJ)": 9.76, "CCSD(T)": 9.87}, {"member": "Hf(SMe)4", "ωB97M-V": 8.86, "PBE0-D3(BJ)": 8.4, "r²SCAN-D4": 8.12, "B2GP-PLYP-D3(BJ)": 8.67}], "agreement": {"margin": 0.05, "all methods": {"on_each_member's_sign": {"agree": 3, "disagree": 0}, "on_each_pair's_order": {"agree": 3, "disagree": 0}}, "PBE0-D3(BJ) against ωB97M-V": {"on_each_member's_sign": {"agree": 3, "disagree": 0}, "on_each_pair's_order": {"agree": 3, "disagree": 0}, "mean_difference": -0.37, "mean_absolute_difference_as_percent_of_the_mean_size": 3.6, "mean_absolute_difference_in_changes_between_members_as_percent_of_their_mean_size": 12.5}, "r²SCAN-D4 against ωB97M-V": {"on_each_member's_sign": {"agree": 3, "disagree": 0}, "on_each_pair's_order": {"agree": 3, "disagree": 0}, "mean_difference": -0.6, "mean_absolute_difference_as_percent_of_the_mean_size": 5.9, "mean_absolute_difference_in_changes_between_members_as_percent_of_their_mean_size": 19.8}, "B2GP-PLYP-D3(BJ) against ωB97M-V": {"on_each_member's_sign": {"agree": 3, "disagree": 0}, "on_each_pair's_order": {"agree": 3, "disagree": 0}, "mean_difference": -0.123, "mean_absolute_difference_as_percent_of_the_mean_size": 1.2, "mean_absolute_difference_in_changes_between_members_as_percent_of_their_mean_size": 5.4}, "CCSD(T) against ωB97M-V": {"on_each_member's_sign": {"agree": 2, "disagree": 0}, "on_each_pair's_order": {"agree": 1, "disagree": 0}, "mean_difference": 0.08, "mean_absolute_difference_as_percent_of_the_mean_size": 0.7, "mean_absolute_difference_in_changes_between_members_as_percent_of_their_mean_size": 0.9}}}, {"quantity": "the adiabatic ionisation energy, in eV", "methods_and_checks": ["Single points in PySCF, in a triple-zeta basis with diffuse functions (quadruple zeta for CCSD(T)), on ωB97X-D3(BJ) structures, with a shared spin–orbit shift and, unless the value is vertical, zero-point energy. A member may never have been made. Each ion has the lowest form that any start reached. Other isomers weren't searched for, and may lie lower. The check that follows covers only the members that are marked as within it. On 23 measured adiabatic ionisation energies of transition metals' compounds (small oxides, carbonyls, Cp compounds and three monofluorides), ωB97M-V is off by a mean of 0.22 eV (2.9%), which passes the limit of 5% that was set beforehand, as do its trends."], "members": [{"member": "HfCl4", "ωB97M-V": 11.42, "PBE0-D3(BJ)": 11.23, "r²SCAN-D4": 11.2, "B2GP-PLYP-D3(BJ)": 11.41, "CCSD(T)": 11.51}, {"member": "HfCl3(SMe)", "ωB97M-V": 9.23, "PBE0-D3(BJ)": 9.12, "r²SCAN-D4": 9.11, "B2GP-PLYP-D3(BJ)": 9.21, "CCSD(T)": 9.3}, {"member": "Hf(SMe)4", "ωB97M-V": 8.25, "PBE0-D3(BJ)": 8.0, "r²SCAN-D4": 7.94, "B2GP-PLYP-D3(BJ)": 8.16}], "agreement": {"margin": 0.05, "all methods": {"on_each_member's_sign": {"agree": 3, "disagree": 0}, "on_each_pair's_order": {"agree": 3, "disagree": 0}}, "PBE0-D3(BJ) against ωB97M-V": {"on_each_member's_sign": {"agree": 3, "disagree": 0}, "on_each_pair's_order": {"agree": 3, "disagree": 0}, "mean_difference": -0.183, "mean_absolute_difference_as_percent_of_the_mean_size": 1.9, "mean_absolute_difference_in_changes_between_members_as_percent_of_their_mean_size": 4.4}, "r²SCAN-D4 against ωB97M-V": {"on_each_member's_sign": {"agree": 3, "disagree": 0}, "on_each_pair's_order": {"agree": 3, "disagree": 0}, "mean_difference": -0.217, "mean_absolute_difference_as_percent_of_the_mean_size": 2.2, "mean_absolute_difference_in_changes_between_members_as_percent_of_their_mean_size": 6.0}, "B2GP-PLYP-D3(BJ) against ωB97M-V": {"on_each_member's_sign": {"agree": 3, "disagree": 0}, "on_each_pair's_order": {"agree": 3, "disagree": 0}, "mean_difference": -0.04, "mean_absolute_difference_as_percent_of_the_mean_size": 0.4, "mean_absolute_difference_in_changes_between_members_as_percent_of_their_mean_size": 2.5}, "CCSD(T) against ωB97M-V": {"on_each_member's_sign": {"agree": 2, "disagree": 0}, "on_each_pair's_order": {"agree": 1, "disagree": 0}, "mean_difference": 0.08, "mean_absolute_difference_as_percent_of_the_mean_size": 0.8, "mean_absolute_difference_in_changes_between_members_as_percent_of_their_mean_size": 0.9}}}, {"quantity": "the adiabatic electron affinity, in eV", "methods_and_checks": ["Single points in PySCF, in a triple-zeta basis with diffuse functions (quadruple zeta for CCSD(T)), on ωB97X-D3(BJ) structures, with a shared spin–orbit shift and, unless the value is vertical, zero-point energy. A member may never have been made. Each ion has the lowest form that any start reached. Other isomers weren't searched for, and may lie lower. The check that follows covers only the members that are marked as within it. On 36 measured adiabatic electron affinities of transition metals' compounds (mostly oxides and carbonyls, with only two halides), ωB97M-V is off by a mean of 0.20 eV (9.8%), which passes the limit of 12% that was set beforehand, as do its trends."], "members": [{"member": "HfCl4", "ωB97M-V": 1.18, "PBE0-D3(BJ)": 1.12, "r²SCAN-D4": 1.12, "B2GP-PLYP-D3(BJ)": 1.07, "CCSD(T)": 1.14}, {"member": "HfCl3(SMe)", "ωB97M-V": 1.05, "PBE0-D3(BJ)": 1.01, "r²SCAN-D4": 1.01, "B2GP-PLYP-D3(BJ)": 0.93, "CCSD(T)": 1.01}, {"member": "Hf(SMe)4", "ωB97M-V": 1.02, "PBE0-D3(BJ)": 1.04, "r²SCAN-D4": 1.05, "B2GP-PLYP-D3(BJ)": 0.91}], "agreement": {"margin": 0.05, "all methods": {"on_each_member's_sign": {"agree": 3, "disagree": 0}, "on_each_pair's_order": {"agree": 2, "disagree": 0, "too_close_to_tell": 1}}, "PBE0-D3(BJ) against ωB97M-V": {"on_each_member's_sign": {"agree": 3, "disagree": 0}, "on_each_pair's_order": {"agree": 2, "disagree": 0, "too_close_to_tell": 1}, "mean_difference": -0.0267, "mean_absolute_difference_as_percent_of_the_mean_size": 3.7, "mean_absolute_difference_in_changes_between_members_as_percent_of_their_mean_size": 50.0}, "r²SCAN-D4 against ωB97M-V": {"on_each_member's_sign": {"agree": 3, "disagree": 0}, "on_each_pair's_order": {"agree": 2, "disagree": 0, "too_close_to_tell": 1}, "mean_difference": -0.0233, "mean_absolute_difference_as_percent_of_the_mean_size": 4.0, "mean_absolute_difference_in_changes_between_members_as_percent_of_their_mean_size": 56.2}, "B2GP-PLYP-D3(BJ) against ωB97M-V": {"on_each_member's_sign": {"agree": 3, "disagree": 0}, "on_each_pair's_order": {"agree": 2, "disagree": 0, "too_close_to_tell": 1}, "mean_difference": -0.113, "mean_absolute_difference_as_percent_of_the_mean_size": 10.5, "mean_absolute_difference_in_changes_between_members_as_percent_of_their_mean_size": 6.3}, "CCSD(T) against ωB97M-V": {"on_each_member's_sign": {"agree": 2, "disagree": 0}, "on_each_pair's_order": {"agree": 1, "disagree": 0}, "mean_difference": -0.04, "mean_absolute_difference_as_percent_of_the_mean_size": 3.6, "mean_absolute_difference_in_changes_between_members_as_percent_of_their_mean_size": 0.0}}}, {"quantity": "the peak of the total cross section for ionisation by electrons, in Å²", "methods_and_checks": ["The binary-encounter-Bethe (BEB) model, on PySCF's Hartree–Fock orbitals with its threshold moved to DFT's ionisation energy, or on G₀W₀'s levels from ωB97X-D3(BJ). Both have core potentials beyond Ne. On 1 measured peak cross section of a transition metal's compound, BEB on Hartree–Fock's levels is off by 0.30 Å² (2.0%), but that is too few to judge."], "members": [{"member": "HfCl4", "BEB on Hartree–Fock's levels": 15.4, "BEB on G₀W₀'s levels": 17.0}, {"member": "HfCl3(SMe)", "BEB on Hartree–Fock's levels": 18.5, "BEB on G₀W₀'s levels": 21.0}, {"member": "Hf(SMe)4", "BEB on Hartree–Fock's levels": 30.1, "BEB on G₀W₀'s levels": 34.1}], "agreement": {"BEB on G₀W₀'s levels against BEB on Hartree–Fock's levels": {"on_each_member's_sign": {"agree": 3, "disagree": 0}, "on_each_pair's_order": {"agree": 3, "disagree": 0}, "mean_difference": 2.7, "mean_absolute_difference_as_percent_of_the_mean_size": 12.7, "mean_absolute_difference_in_changes_between_members_as_percent_of_their_mean_size": 16.3}}}, {"quantity": "the mean static electronic polarisability, in Å³", "methods_and_checks": ["ωB97M-V without its VV10 term, in PySCF, with all electrons in x2c-TZVPPall and diffuse functions. The polarisability is the electronic part alone, from the dipole in small static fields. The check that follows covers only the members that are marked as within it. On 16 measured polarisabilities (of hydrides, halides, three metallocenes and OsO4), ωB97M-V is off by a mean of 0.31 Å³ (3.6%), which passes the limit of 6% that was set beforehand, as do its trends."], "members": [{"member": "HfCl4", "ωB97M-V": 13.9}, {"member": "HfCl3(SMe)", "ωB97M-V": 16.9}, {"member": "Hf(SMe)4", "ωB97M-V": 26.3}]}]}